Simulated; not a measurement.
{"formula": "ErIrGe", "space_group": "Pnma", "property": "Mössbauer parameters", "of": {"nucleus": "193Ir"}, "method": {"name": "r²SCAN", "program": "our DFT code", "known_error": "These runs use's own PAW data, which differ from the ground state's."}, "notes": ["Spin–orbit coupling is left out, which can move the gradients at and beside Ir. In our tests it moved some heavy elements' by next to nothing, and Bi's in Bi₂Se₃ by over half.", "Where the asymmetry is near 1, the signs and Vzz's axis say little.", "The remaining notes are on the crystal's structure and ground state.", "Er is calculated as trivalent, with its 4f electrons held in the core, so their moment and levels are left out. Its PAW file is pslibrary's, regenerated with an added f projector that was set by agreement with VASP.", "The ground state's values with spin–orbit coupling are our DFT code's without it, plus the changes that VASP finds in r²SCAN, since our DFT code can't add it with our PAW files that hold 4f electrons in the core."], "structure": {"cell": {"a": 6.787, "b": 4.258, "c": 7.554}, "sites": [["Er", "4c", 0.006, 0.25, 0.1921], ["Ir", "4c", 0.1603, 0.25, 0.5637], ["Ge", "4c", 0.2908, 0.25, 0.888]], "relaxed_in": "r²SCAN", "starting_structure": "a calculated one from the Materials Project"}, "values": {"sites": {"Ir": {"isomer_shift_mm_per_s": -0.01, "quadrupole_splitting_mm_per_s": 2.46, "Vzz_1e21_V_per_m2": 13.9, "asymmetry": 0.96, "Vzz_axis": "at 19° to its shortest bond (to Ge)"}}}, "ground_state": {"method": "r²SCAN", "program": "our DFT code", "energy_above_hull_meV_per_atom": 0, "magnetic_order_without_4f_moments": "none"}, "notes_on_the_results": {"notes": ["The parameters are for atoms at rest. Velocities are for the γ ray of 73 keV. The splitting has the sign of eQVzz, for the ground level's tabulated quadrupole moment Q of +751 mb (Stone, IAEA, INDC(NDS)-0833, 2021).", "By Löwdin's projections in our DFT code, Ir's d orbitals hold 8.06 electrons, and dxy + dx²−y² − (dxz + dyz)/2 − dz² is +0.08, with z along the axis of Vzz. These counts move charge from anions to cations, so they compare only between sites with like neighbours, and to about 0.03 electron. A positive imbalance makes Vzz more positive, but uneven p orbitals, which aren't counted, often outweigh it.", "The isomer shift is against Ir metal, from the density at the nucleus by a straight line that is fitted to the measured shifts of 7 sites. So few sites make the known error itself unsure, and five of them are complex ions, which we calculated in salts of our own choice. Any hyperfine field from the 4f moments of Er is left out."]}, "run_times": {"this_property": ["Our DFT code, r²SCAN single point with electric field gradients (12 atoms, 840 k-points): 80 s on 4 vCPUs (Intel Xeon).", "Our DFT code, r²SCAN single point with electric field gradients on a coarser k-mesh as a check (12 atoms, 400 k-points): 33 s on 4 vCPUs (Intel Xeon).", "Our DFT code, r²SCAN single point (12 atoms, 400 k-points): 42 s on 4 vCPUs (AMD EPYC).", "Together these used 10 vCPU-minutes."]}}